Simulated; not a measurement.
{"material": "amorphous Si₀.₉Mg₀.₁O₁.₉ on GaN", "family": "amorphous insulators on GaN and silicon carbide", "design": {"channel": "GaN", "host": "Si", "guest": "Mg", "share": 0.1, "nitrogen": 0}, "what": "one periodic stack of amorphous Si₀.₉Mg₀.₁O₁.₉ and GaN(0001), with two interfaces", "formula": "Ga120Mg4H18N120O89Si38", "method": "Quenched from the melt with the learned potential PET-MAD, and partly relaxed in r²SCAN with the channel's inner planes held. The barriers use this stack's line-up, HSE06 edges for the channel, and dielectric-dependent PBE0 edges for the vibrating glass. The channel is two mirrored halves, whose backs are capped with hydrogen and face each other across a gap.", "check_against_measurements": {"summary": "Barriers for holes were compared with 18 photoemission values from three groups, mostly of simple oxides on GaN. A change of insulator within one group's values was 0.63 eV off, against 1.03 eV for predicting no change, but among the metal oxides alone it was hardly better than predicting no change. Barriers for electrons failed the same check (1.6 eV off, no better than no change), and oxynitrides, the interface's own dipole and the other properties are unchecked.", "properties": {"barrier for holes": {"bar": "missed, with an error in a change of 0.63 eV, where 0.5 was allowed and predicting no change gives 1.03", "least_change_taken_as_resolved": "0.65 eV"}}, "failed": {"barrier for electrons": "an error in a change of 1.63 eV, against a bar of 0.50 and 1.60 for predicting no change"}}, "known_limit": "Against 12 measured cases on GaN and SiC, ten of this method's conduction edges were within about 0.8 eV, as often high as low. MgO's was about 3 eV too low, and that of an oxide of Al and Ti 1.5 eV too high. So a change in the barrier for electrons between insulators was no better than predicting none.", "caveats": ["By our own rule, a cell is partly crystallised if its cations' strongest Bragg peak is over half a perfect crystal's. Glassy ones have 0.15 to 0.4 of it, and some lie between.", "The hybrid's gaps of these glasses can miss those of real films by about 2 eV either way. Silica's is 9.9 eV against a measured 8.9 (Afanas'ev and Stesmans, 2000), and MgO's barriers on GaN are 2.3 eV for holes and 0.1 for electrons, against a measured 1.2 and 2.8 (Supardan and colleagues, 2019)."], "against_photoemission": "This very pair wasn't compared. In the check's SiO₂ on GaN, the barrier for holes is within 0.1 eV of the median of 2 series of measurements (whose values span 1.2 eV). This design may miss by another amount.", "quench_ps": 13.8, "partly_crystallised": false, "strongest_bragg_peak_of_the_cations": 0.211, "barriers_ev": {"electrons": 3.052, "holes": 2.662}, "r2scan_gap_at_one_k_point_ev": 1.668, "largest_force_left_ev_angstrom": 0.036, "structure_from_learned_potential": {"lattice_angstrom": [[9.567, 5.524, 0.0], [-9.567, 5.524, 0.0], [0.0, 0.0, 46.972]], "sites_fractional": [["Ga", 0.0025, 0.4983, 0.5971], ["Ga", 0.1757, 0.8295, 0.5963], ["Ga", 0.0058, 0.0028, 0.6011], ["Ga", 0.1642, 0.3323, 0.5968], ["Ga", 0.3283, 0.6784, 0.597], ["Ga", 0.3361, 0.1705, 0.5975], ["Ga", 0.4966, 0.5019, 0.597], ["Ga", 0.6702, 0.8382, 0.5974], ["Ga", 0.4952, 0.9992, 0.5977], ["Ga", 0.6689, 0.3374, 0.5982], ["Ga", 0.829, 0.6726, 0.5988], ["Ga", 0.8357, 0.169, 0.5964], ["N", 0.1603, 0.6616, 0.5809], ["N", 0.3332, 0.0038, 0.5834], ["N", 0.1692, 0.1676, 0.5842], ["N", 0.3307, 0.5072, 0.5848], ["N", 0.5013, 0.8362, 0.5833], ["N", 0.5046, 0.3373, 0.5833], ["N", 0.662, 0.6685, 0.5831], ["N", 0.8413, 0.0021, 0.584], ["N", 0.6637, 0.1697, 0.5842], ["N", 0.8342, 0.5044, 0.5863], ["N", 0.0055, 0.8342, 0.5861], ["N", 0.9975, 0.3323, 0.5821], ["Ga", 0.166, 0.6659, 0.5408], ["Ga", 0.3337, 0.0009, 0.5421], ["Ga", 0.1665, 0.166, 0.5427], ["Ga", 0.3329, 0.5013, 0.5427], ["Ga", 0.5003, 0.8335, 0.5421], ["Ga", 0.5009, 0.3336, 0.5421], ["Ga", 0.6657, 0.6669, 0.5421], ["Ga", 0.8352, 0.0003, 0.5426], ["Ga", 0.666, 0.1672, 0.5425], ["Ga", 0.8336, 0.5008, 0.5431], ["Ga", 0.001, 0.834, 0.5434], ["Ga", 0.9996, 0.3332, 0.5416], ["N", 0.0, 0.5, 0.5284], ["N", 0.1667, 0.8333, 0.5284], ["N", 0.0, 0.0, 0.5284], ["N", 0.1667, 0.3333, 0.5284], ["N", 0.3333, 0.6667, 0.5284], ["N", 0.3333, 0.1667, 0.5284], ["N", 0.5, 0.5, 0.5284], ["N", 0.6667, 0.8333, 0.5284], ["N", 0.5, 0.0, 0.5284], ["N", 0.6667, 0.3333, 0.5284], ["N", 0.8333, 0.6667, 0.5284], ["N", 0.8333, 0.1667, 0.5284], ["Ga", 0.0, 0.5, 0.4867], ["Ga", 0.1667, 0.8333, 0.4867], ["Ga", 0.0, 0.0, 0.4867], ["Ga", 0.1667, 0.3333, 0.4867], ["Ga", 0.3333, 0.6667, 0.4867], ["Ga", 0.3333, 0.1667, 0.4867], ["Ga", 0.5, 0.5, 0.4867], ["Ga", 0.6667, 0.8333, 0.4867], ["Ga", 0.5, 0.0, 0.4867], ["Ga", 0.6667, 0.3333, 0.4867], ["Ga", 0.8333, 0.6667, 0.4867], ["Ga", 0.8333, 0.1667, 0.4867], ["N", 0.1667, 0.6667, 0.4731], ["N", 0.3333, 1.0, 0.4731], ["N", 0.1667, 0.1667, 0.4731], ["N", 0.3333, 0.5, 0.4731], ["N", 0.5, 0.8333, 0.4731], ["N", 0.5, 0.3333, 0.4731], ["N", 0.6667, 0.6667, 0.4731], ["N", 0.8333, 1.0, 0.4731], ["N", 0.6667, 0.1667, 0.4731], ["N", 0.8333, 0.5, 0.4731], ["N", 0.0, 0.8333, 0.4731], ["N", 1.0, 0.3333, 0.4731], ["Ga", 0.1667, 0.6667, 0.4315], ["Ga", 0.3333, 1.0, 0.4315], ["Ga", 0.1667, 0.1667, 0.4315], ["Ga", 0.3333, 0.5, 0.4315], ["Ga", 0.5, 0.8333, 0.4315], ["Ga", 0.5, 0.3333, 0.4315], ["Ga", 0.6667, 0.6667, 0.4315], ["Ga", 0.8333, 1.0, 0.4315], ["Ga", 0.6667, 0.1667, 0.4315], ["Ga", 0.8333, 0.5, 0.4315], ["Ga", 0.0, 0.8333, 0.4315], ["Ga", 1.0, 0.3333, 0.4315], ["N", 0.0, 0.5, 0.4178], ["N", 0.1667, 0.8333, 0.4178], ["N", 0.0, 0.0, 0.4178], ["N", 0.1667, 0.3333, 0.4178], ["N", 0.3333, 0.6667, 0.4178], ["N", 0.3333, 0.1667, 0.4178], ["N", 0.5, 0.5, 0.4178], ["N", 0.6667, 0.8333, 0.4178], ["N", 0.5, 0.0, 0.4178], ["N", 0.6667, 0.3333, 0.4178], ["N", 0.8333, 0.6667, 0.4178], ["N", 0.8333, 0.1667, 0.4178], ["Ga", 0.0, 0.5, 0.3762], ["Ga", 0.1667, 0.8333, 0.3762], ["Ga", 0.0, 0.0, 0.3762], ["Ga", 0.1667, 0.3333, 0.3762], ["Ga", 0.3333, 0.6667, 0.3762], ["Ga", 0.3333, 0.1667, 0.3762], ["Ga", 0.5, 0.5, 0.3762], ["Ga", 0.6667, 0.8333, 0.3762], ["Ga", 0.5, 0.0, 0.3762], ["Ga", 0.6667, 0.3333, 0.3762], ["Ga", 0.8333, 0.6667, 0.3762], ["Ga", 0.8333, 0.1667, 0.3762], ["N", 0.1667, 0.6667, 0.3625], ["N", 0.3333, 1.0, 0.3625], ["N", 0.1667, 0.1667, 0.3625], ["N", 0.3333, 0.5, 0.3625], ["N", 0.5, 0.8333, 0.3625], ["N", 0.5, 0.3333, 0.3625], ["N", 0.6667, 0.6667, 0.3625], ["N", 0.8333, 1.0, 0.3625], ["N", 0.6667, 0.1667, 0.3625], ["N", 0.8333, 0.5, 0.3625], ["N", 0.0, 0.8333, 0.3625], ["N", 1.0, 0.3333, 0.3625], ["H", 0.3333, 1.0, 0.3408], ["H", 0.1667, 0.1667, 0.3408], ["H", 0.3333, 0.5, 0.3408], ["H", 0.5, 0.8333, 0.3408], ["H", 0.6667, 0.6667, 0.3408], ["H", 0.6667, 0.1667, 0.3408], ["H", 0.8333, 0.5, 0.3408], ["H", 0.0, 0.8333, 0.3408], ["H", 1.0, 0.3333, 0.3408], ["Ga", 0.0056, 0.5101, 0.9967], ["Ga", 0.1681, 0.8346, 0.9992], ["Ga", 0.0019, 0.995, 0.0022], ["Ga", 0.1726, 0.3332, 0.001], ["Ga", 0.3467, 0.6725, 0.0019], ["Ga", 0.3352, 0.1676, 0.0062], ["Ga", 0.5048, 0.5047, 0.9979], ["Ga", 0.654, 0.8259, 0.0021], ["Ga", 0.5204, 0.0042, 0.9992], ["Ga", 0.6742, 0.3394, 0.9996], ["Ga", 0.835, 0.6695, 0.9999], ["Ga", 0.8377, 0.1645, 0.9998], ["N", 0.1743, 0.6701, 0.0121], ["N", 0.345, 0.0031, 0.0111], ["N", 0.1689, 0.1652, 0.0159], ["N", 0.3365, 0.4994, 0.0141], ["N", 0.5002, 0.8427, 0.0179], ["N", 0.5039, 0.3368, 0.0123], ["N", 0.6655, 0.6658, 0.0146], ["N", 0.8313, 0.995, 0.013], ["N", 0.6761, 0.1742, 0.0133], ["N", 0.8399, 0.5018, 0.0133], ["N", 0.004, 0.8313, 0.0153], ["N", 0.0033, 0.3378, 0.0113], ["Ga", 0.1673, 0.6666, 0.0544], ["Ga", 0.335, 0.9982, 0.055], ["Ga", 0.1659, 0.1665, 0.0568], ["Ga", 0.3344, 0.5001, 0.0553], ["Ga", 0.5, 0.8345, 0.0574], ["Ga", 0.5024, 0.3362, 0.0553], ["Ga", 0.6666, 0.6663, 0.0554], ["Ga", 0.8324, 0.9989, 0.0551], ["Ga", 0.6678, 0.1675, 0.055], ["Ga", 0.8352, 0.5009, 0.0547], ["Ga", 0.0, 0.8322, 0.0558], ["Ga", 0.0002, 0.3349, 0.0542], ["N", 0.0, 0.5, 0.0689], ["N", 0.1667, 0.8333, 0.0689], ["N", 0.0, 0.0, 0.0689], ["N", 0.1667, 0.3333, 0.0689], ["N", 0.3333, 0.6667, 0.0689], ["N", 0.3333, 0.1667, 0.0689], ["N", 0.5, 0.5, 0.0689], ["N", 0.6667, 0.8333, 0.0689], ["N", 0.5, 0.0, 0.0689], ["N", 0.6667, 0.3333, 0.0689], ["N", 0.8333, 0.6667, 0.0689], ["N", 0.8333, 0.1667, 0.0689], ["Ga", 0.0, 0.5, 0.1106], ["Ga", 0.1667, 0.8333, 0.1106], ["Ga", 0.0, 0.0, 0.1106], ["Ga", 0.1667, 0.3333, 0.1106], ["Ga", 0.3333, 0.6667, 0.1106], ["Ga", 0.3333, 0.1667, 0.1106], ["Ga", 0.5, 0.5, 0.1106], ["Ga", 0.6667, 0.8333, 0.1106], ["Ga", 0.5, 0.0, 0.1106], ["Ga", 0.6667, 0.3333, 0.1106], ["Ga", 0.8333, 0.6667, 0.1106], ["Ga", 0.8333, 0.1667, 0.1106], ["N", 0.1667, 0.6667, 0.1242], ["N", 0.3333, 1.0, 0.1242], ["N", 0.1667, 0.1667, 0.1242], ["N", 0.3333, 0.5, 0.1242], ["N", 0.5, 0.8333, 0.1242], ["N", 0.5, 0.3333, 0.1242], ["N", 0.6667, 0.6667, 0.1242], ["N", 0.8333, 1.0, 0.1242], ["N", 0.6667, 0.1667, 0.1242], ["N", 0.8333, 0.5, 0.1242], ["N", 0.0, 0.8333, 0.1242], ["N", 1.0, 0.3333, 0.1242], ["Ga", 0.1667, 0.6667, 0.1659], ["Ga", 0.3333, 1.0, 0.1659], ["Ga", 0.1667, 0.1667, 0.1659], ["Ga", 0.3333, 0.5, 0.1659], ["Ga", 0.5, 0.8333, 0.1659], ["Ga", 0.5, 0.3333, 0.1659], ["Ga", 0.6667, 0.6667, 0.1659], ["Ga", 0.8333, 1.0, 0.1659], ["Ga", 0.6667, 0.1667, 0.1659], ["Ga", 0.8333, 0.5, 0.1659], ["Ga", 0.0, 0.8333, 0.1659], ["Ga", 1.0, 0.3333, 0.1659], ["N", 0.0, 0.5, 0.1795], ["N", 0.1667, 0.8333, 0.1795], ["N", 0.0, 0.0, 0.1795], ["N", 0.1667, 0.3333, 0.1795], ["N", 0.3333, 0.6667, 0.1795], ["N", 0.3333, 0.1667, 0.1795], ["N", 0.5, 0.5, 0.1795], ["N", 0.6667, 0.8333, 0.1795], ["N", 0.5, 0.0, 0.1795], ["N", 0.6667, 0.3333, 0.1795], ["N", 0.8333, 0.6667, 0.1795], ["N", 0.8333, 0.1667, 0.1795], ["Ga", 0.0, 0.5, 0.2212], ["Ga", 0.1667, 0.8333, 0.2212], ["Ga", 0.0, 0.0, 0.2212], ["Ga", 0.1667, 0.3333, 0.2212], ["Ga", 0.3333, 0.6667, 0.2212], ["Ga", 0.3333, 0.1667, 0.2212], ["Ga", 0.5, 0.5, 0.2212], ["Ga", 0.6667, 0.8333, 0.2212], ["Ga", 0.5, 0.0, 0.2212], ["Ga", 0.6667, 0.3333, 0.2212], ["Ga", 0.8333, 0.6667, 0.2212], ["Ga", 0.8333, 0.1667, 0.2212], ["N", 0.1667, 0.6667, 0.2348], ["N", 0.3333, 1.0, 0.2348], ["N", 0.1667, 0.1667, 0.2348], ["N", 0.3333, 0.5, 0.2348], ["N", 0.5, 0.8333, 0.2348], ["N", 0.5, 0.3333, 0.2348], ["N", 0.6667, 0.6667, 0.2348], ["N", 0.8333, 1.0, 0.2348], ["N", 0.6667, 0.1667, 0.2348], ["N", 0.8333, 0.5, 0.2348], ["N", 0.0, 0.8333, 0.2348], ["N", 1.0, 0.3333, 0.2348], ["H", 0.3333, 1.0, 0.2565], ["H", 0.1667, 0.1667, 0.2565], ["H", 0.3333, 0.5, 0.2565], ["H", 0.5, 0.8333, 0.2565], ["H", 0.6667, 0.6667, 0.2565], ["H", 0.6667, 0.1667, 0.2565], ["H", 0.8333, 0.5, 0.2565], ["H", 0.0, 0.8333, 0.2565], ["H", 1.0, 0.3333, 0.2565], ["O", 0.2083, 0.4839, 0.8415], ["O", 0.8413, 0.8708, 0.6797], ["Si", 0.3536, 0.8703, 0.6572], ["O", 0.7894, 0.2487, 0.8141], ["Si", 0.8268, 0.8211, 0.9122], ["Si", 0.6066, 0.291, 0.9303], ["O", 0.7432, 0.3888, 0.9087], ["O", 0.653, 0.9441, 0.7313], ["O", 0.9674, 0.7333, 0.8164], ["O", 0.0369, 0.0071, 0.6395], ["Si", 0.0265, 0.2648, 0.7035], ["Si", 0.3794, 0.1459, 0.9122], ["O", 0.8013, 0.1644, 0.6342], ["Si", 0.132, 0.524, 0.9372], ["Si", 0.0005, 0.9942, 0.6726], ["O", 0.469, 0.6985, 0.9188], ["Si", 0.0642, 0.679, 0.8045], ["O", 0.0316, 0.9989, 0.9647], ["O", 0.8718, 0.9628, 0.824], ["Si", 0.4392, 0.6175, 0.9495], ["O", 0.6095, 0.1467, 0.7236], ["Si", 0.6839, 0.4352, 0.6806], ["Si", 0.4839, 0.3298, 0.6488], ["O", 0.3486, 0.1193, 0.8788], ["Si", 0.7758, 0.1785, 0.7831], ["Si", 0.5712, 0.4049, 0.7845], ["O", 0.8915, 0.1306, 0.7809], ["O", 0.6718, 0.8848, 0.6348], ["O", 0.4737, 0.4991, 0.9587], ["Si", 0.7084, 0.3568, 0.873], ["Si", 0.4221, 0.6504, 0.6755], ["O", 0.4726, 0.3122, 0.9219], ["O", 0.5888, 0.5642, 0.7875], ["O", 0.904, 0.1705, 0.8707], ["O", 0.7597, 0.6015, 0.6822], ["O", 0.8101, 0.6591, 0.9633], ["O", 0.3946, 0.8396, 0.7566], ["Si", 0.3005, 0.6501, 0.8334], ["Mg", 0.8087, 0.7485, 0.8057], ["O", 0.014, 0.1186, 0.9171], ["O", 0.3692, 0.5733, 0.7063], ["O", 0.0965, 0.9507, 0.6927], ["Si", 0.7678, 0.8863, 0.8514], ["O", 0.6584, 0.3709, 0.6451], ["Si", 0.3589, 0.6488, 0.8924], ["O", 0.5082, 0.121, 0.9236], ["O", 0.5191, 0.0056, 0.6381], ["O", 0.2529, 0.055, 0.7672], ["O", 0.1223, 0.747, 0.7723], ["O", 0.1795, 0.768, 0.6702], ["O", 0.8445, 0.4423, 0.8524], ["O", 0.6231, 0.9977, 0.9664], ["O", 0.7605, 0.8828, 0.9363], ["O", 0.1448, 0.3432, 0.7288], ["O", 0.7926, 0.7151, 0.6337], ["Si", 0.7381, 0.7196, 0.665], ["Si", 0.6887, 0.3049, 0.736], ["Si", 0.5621, 0.904, 0.7599], ["O", 0.6697, 0.9557, 0.8581], ["O", 0.6775, 0.3345, 0.9608], ["O", 0.5877, 0.7825, 0.773], ["Si", 0.959, 0.042, 0.794], ["O", 0.1585, 0.3215, 0.8852], ["Mg", 0.841, 0.5848, 0.931], ["O", 0.2064, 0.6015, 0.907], ["O", 0.0389, 0.3606, 0.9297], ["O", 0.1885, 0.5995, 0.7383], ["O", 0.1631, 0.2788, 0.9641], ["O", 0.1284, 0.3132, 0.6345], ["O", 0.1235, 0.1535, 0.7992], ["Si", 0.8266, 0.4095, 0.8182], ["O", 0.6959, 0.4241, 0.8057], ["O", 0.103, 0.0844, 0.8653], ["Si", 0.2693, 0.4061, 0.8609], ["O", 0.3771, 0.181, 0.6357], ["O", 0.8769, 0.1414, 0.9592], ["O", 0.6908, 0.7238, 0.8427], ["O", 0.0621, 0.3925, 0.6821], ["Mg", 0.609, 0.5724, 0.8725], ["O", 0.208, 0.7122, 0.8212], ["Si", 0.2629, 0.1432, 0.8538], ["O", 0.4158, 0.6511, 0.812], ["Si", 0.1295, 0.442, 0.6505], ["O", 0.1601, 0.8469, 0.9608], ["O", 0.1926, 0.8437, 0.7251], ["O", 0.0471, 0.5074, 0.6344], ["Si", 0.2326, 0.7557, 0.7475], ["O", 0.6691, 0.1935, 0.8704], ["O", 0.4318, 0.801, 0.6748], ["Si", 0.732, 0.0124, 0.942], ["O", 0.0249, 0.5528, 0.956], ["O", 0.3604, 0.9965, 0.679], ["O", 0.3579, 0.5255, 0.7612], ["O", 0.7541, 0.3964, 0.707], ["O", 0.9315, 0.9064, 0.7755], ["O", 0.7915, 0.2984, 0.7606], ["Si", 0.2032, 0.8923, 0.6911], ["O", 0.6228, 0.0381, 0.781], ["Si", 0.2684, 0.1446, 0.794], ["Si", 0.7067, 0.0831, 0.712], ["O", 0.8473, 0.9069, 0.8822], ["O", 0.271, 0.5682, 0.9574], ["O", 0.2781, 0.0762, 0.8248], ["O", 0.7183, 0.0694, 0.9116], ["O", 0.412, 0.2984, 0.793], ["O", 0.5758, 0.6724, 0.6713], ["O", 0.3698, 0.7342, 0.8637], ["O", 0.9799, 0.8375, 0.9206], ["O", 0.4724, 0.4552, 0.6346], ["Si", 0.6739, 0.0224, 0.6465], ["O", 0.9726, 0.509, 0.8022], ["O", 0.7334, 0.6567, 0.9057], ["O", 0.3227, 0.3101, 0.847], ["O", 0.3999, 0.5319, 0.8792], ["O", 0.0331, 0.1382, 0.6883], ["O", 0.2984, 0.5613, 0.6525], ["Si", 0.0342, 0.1598, 0.8834], ["O", 0.2361, 0.0624, 0.9292], ["O", 0.5952, 0.3974, 0.8659], ["O", 0.8708, 0.1967, 0.7172], ["O", 0.684, 0.0363, 0.6802], ["O", 0.6022, 0.3671, 0.7528], ["O", 0.2978, 0.8069, 0.6241], ["Mg", 0.086, 0.9046, 0.7542], ["Si", 0.035, 0.2237, 0.943], ["Si", 0.737, 0.098, 0.8773], ["O", 0.5118, 0.3541, 0.6834], ["Si", 0.4795, 0.6248, 0.783], ["O", 0.5078, 0.7337, 0.974], ["Si", 0.0998, 0.9332, 0.9442], ["Si", 0.2637, 0.5062, 0.7325]]}, "structure_after_r2scan": {"lattice_angstrom": [[9.567, 5.524, 0.0], [-9.567, 5.524, 0.0], [0.0, 0.0, 46.972]], "sites_fractional": [["Ga", 0.002, 0.4973, 0.597], ["Ga", 0.1748, 0.8286, 0.5963], ["Ga", 0.0053, 0.0018, 0.6007], ["Ga", 0.1633, 0.3312, 0.5967], ["Ga", 0.3278, 0.6772, 0.5964], ["Ga", 0.3359, 0.1695, 0.5973], ["Ga", 0.4963, 0.5005, 0.5969], ["Ga", 0.6691, 0.837, 0.5969], ["Ga", 0.4946, 0.9979, 0.5978], ["Ga", 0.6681, 0.3357, 0.5968], ["Ga", 0.8283, 0.6716, 0.5989], ["Ga", 0.835, 0.1673, 0.5965], ["N", 0.1599, 0.6611, 0.5808], ["N", 0.3331, 0.0028, 0.5834], ["N", 0.1689, 0.1668, 0.5842], ["N", 0.3302, 0.5059, 0.5848], ["N", 0.5005, 0.8356, 0.5831], ["N", 0.5036, 0.3361, 0.5829], ["N", 0.6618, 0.6674, 0.5832], ["N", 0.8407, 0.0012, 0.5839], ["N", 0.6633, 0.1677, 0.584], ["N", 0.8341, 0.504, 0.5861], ["N", 0.0045, 0.833, 0.5861], ["N", 0.9965, 0.3309, 0.5821], ["Ga", 0.1659, 0.6658, 0.5407], ["Ga", 0.3337, 0.0008, 0.5421], ["Ga", 0.1664, 0.166, 0.5427], ["Ga", 0.3328, 0.5011, 0.5427], ["Ga", 0.5003, 0.8336, 0.542], ["Ga", 0.5006, 0.3335, 0.5419], ["Ga", 0.6657, 0.6668, 0.5422], ["Ga", 0.8353, 0.0004, 0.5426], ["Ga", 0.6659, 0.1667, 0.5423], ["Ga", 0.8338, 0.5011, 0.543], ["Ga", 0.0008, 0.8338, 0.5434], ["Ga", 0.9995, 0.333, 0.5417], ["N", 0.0, 0.5, 0.5284], ["N", 0.1667, 0.8333, 0.5284], ["N", 0.0, 0.0, 0.5284], ["N", 0.1667, 0.3333, 0.5284], ["N", 0.3333, 0.6667, 0.5284], ["N", 0.3333, 0.1667, 0.5284], ["N", 0.5, 0.5, 0.5284], ["N", 0.6667, 0.8333, 0.5284], ["N", 0.5, 0.0, 0.5284], ["N", 0.6667, 0.3333, 0.5284], ["N", 0.8333, 0.6667, 0.5284], ["N", 0.8333, 0.1667, 0.5284], ["Ga", 0.0, 0.5, 0.4867], ["Ga", 0.1667, 0.8333, 0.4867], ["Ga", 0.0, 0.0, 0.4867], ["Ga", 0.1667, 0.3333, 0.4867], ["Ga", 0.3333, 0.6667, 0.4867], ["Ga", 0.3333, 0.1667, 0.4867], ["Ga", 0.5, 0.5, 0.4867], ["Ga", 0.6667, 0.8333, 0.4867], ["Ga", 0.5, 0.0, 0.4867], ["Ga", 0.6667, 0.3333, 0.4867], ["Ga", 0.8333, 0.6667, 0.4867], ["Ga", 0.8333, 0.1667, 0.4867], ["N", 0.1667, 0.6667, 0.4731], ["N", 0.3333, 1.0, 0.4731], ["N", 0.1667, 0.1667, 0.4731], ["N", 0.3333, 0.5, 0.4731], ["N", 0.5, 0.8333, 0.4731], ["N", 0.5, 0.3333, 0.4731], ["N", 0.6667, 0.6667, 0.4731], ["N", 0.8333, 1.0, 0.4731], ["N", 0.6667, 0.1667, 0.4731], ["N", 0.8333, 0.5, 0.4731], ["N", 0.0, 0.8333, 0.4731], ["N", 1.0, 0.3333, 0.4731], ["Ga", 0.1667, 0.6667, 0.4315], ["Ga", 0.3333, 1.0, 0.4315], ["Ga", 0.1667, 0.1667, 0.4315], ["Ga", 0.3333, 0.5, 0.4315], ["Ga", 0.5, 0.8333, 0.4315], ["Ga", 0.5, 0.3333, 0.4315], ["Ga", 0.6667, 0.6667, 0.4315], ["Ga", 0.8333, 1.0, 0.4315], ["Ga", 0.6667, 0.1667, 0.4315], ["Ga", 0.8333, 0.5, 0.4315], ["Ga", 0.0, 0.8333, 0.4315], ["Ga", 1.0, 0.3333, 0.4315], ["N", 0.0, 0.5, 0.4178], ["N", 0.1667, 0.8333, 0.4178], ["N", 0.0, 0.0, 0.4178], ["N", 0.1667, 0.3333, 0.4178], ["N", 0.3333, 0.6667, 0.4178], ["N", 0.3333, 0.1667, 0.4178], ["N", 0.5, 0.5, 0.4178], ["N", 0.6667, 0.8333, 0.4178], ["N", 0.5, 0.0, 0.4178], ["N", 0.6667, 0.3333, 0.4178], ["N", 0.8333, 0.6667, 0.4178], ["N", 0.8333, 0.1667, 0.4178], ["Ga", 0.0, 0.5, 0.3762], ["Ga", 0.1667, 0.8333, 0.3762], ["Ga", 0.0, 0.0, 0.3762], ["Ga", 0.1667, 0.3333, 0.3762], ["Ga", 0.3333, 0.6667, 0.3762], ["Ga", 0.3333, 0.1667, 0.3762], ["Ga", 0.5, 0.5, 0.3762], ["Ga", 0.6667, 0.8333, 0.3762], ["Ga", 0.5, 0.0, 0.3762], ["Ga", 0.6667, 0.3333, 0.3762], ["Ga", 0.8333, 0.6667, 0.3762], ["Ga", 0.8333, 0.1667, 0.3762], ["N", 0.1667, 0.6667, 0.3625], ["N", 0.3333, 1.0, 0.3625], ["N", 0.1667, 0.1667, 0.3625], ["N", 0.3333, 0.5, 0.3625], ["N", 0.5, 0.8333, 0.3625], ["N", 0.5, 0.3333, 0.3625], ["N", 0.6667, 0.6667, 0.3625], ["N", 0.8333, 1.0, 0.3625], ["N", 0.6667, 0.1667, 0.3625], ["N", 0.8333, 0.5, 0.3625], ["N", 0.0, 0.8333, 0.3625], ["N", 1.0, 0.3333, 0.3625], ["H", 0.3333, 1.0, 0.3408], ["H", 0.1667, 0.1667, 0.3408], ["H", 0.3333, 0.5, 0.3408], ["H", 0.5, 0.8333, 0.3408], ["H", 0.6667, 0.6667, 0.3408], ["H", 0.6667, 0.1667, 0.3408], ["H", 0.8333, 0.5, 0.3408], ["H", 0.0, 0.8333, 0.3408], ["H", 1.0, 0.3333, 0.3408], ["Ga", 0.0033, 0.5076, 0.9967], ["Ga", 0.1647, 0.8322, 0.9987], ["Ga", 0.999, 0.9929, 0.0019], ["Ga", 0.1692, 0.3304, 0.0004], ["Ga", 0.3444, 0.6703, 0.0022], ["Ga", 0.3336, 0.1662, 0.006], ["Ga", 0.5022, 0.502, 0.9977], ["Ga", 0.6503, 0.8228, 0.0016], ["Ga", 0.5164, 0.0015, 0.9988], ["Ga", 0.671, 0.3367, 0.9992], ["Ga", 0.832, 0.6668, 0.9994], ["Ga", 0.8355, 0.163, 0.9998], ["N", 0.1723, 0.6687, 0.012], ["N", 0.3417, 0.0007, 0.0109], ["N", 0.1665, 0.163, 0.0155], ["N", 0.3334, 0.4964, 0.014], ["N", 0.4988, 0.8409, 0.0178], ["N", 0.5022, 0.3353, 0.0126], ["N", 0.6631, 0.6641, 0.0143], ["N", 0.8283, 0.9932, 0.0128], ["N", 0.6735, 0.1716, 0.013], ["N", 0.8373, 0.4994, 0.013], ["N", 0.0011, 0.829, 0.0151], ["N", 0.001, 0.3356, 0.0114], ["Ga", 0.167, 0.6666, 0.0544], ["Ga", 0.3346, 0.9978, 0.0549], ["Ga", 0.1656, 0.1664, 0.0566], ["Ga", 0.3339, 0.4994, 0.0552], ["Ga", 0.5, 0.8344, 0.0573], ["Ga", 0.5021, 0.3361, 0.0553], ["Ga", 0.6664, 0.6662, 0.0552], ["Ga", 0.8319, 0.9985, 0.055], ["Ga", 0.6674, 0.1672, 0.0549], ["Ga", 0.8347, 0.5005, 0.0545], ["Ga", 0.9995, 0.8319, 0.0556], ["Ga", 0.9999, 0.3347, 0.0542], ["N", 0.0, 0.5, 0.0689], ["N", 0.1667, 0.8333, 0.0689], ["N", 0.0, 0.0, 0.0689], ["N", 0.1667, 0.3333, 0.0689], ["N", 0.3333, 0.6667, 0.0689], ["N", 0.3333, 0.1667, 0.0689], ["N", 0.5, 0.5, 0.0689], ["N", 0.6667, 0.8333, 0.0689], ["N", 0.5, 0.0, 0.0689], ["N", 0.6667, 0.3333, 0.0689], ["N", 0.8333, 0.6667, 0.0689], ["N", 0.8333, 0.1667, 0.0689], ["Ga", 0.0, 0.5, 0.1106], ["Ga", 0.1667, 0.8333, 0.1106], ["Ga", 0.0, 0.0, 0.1106], ["Ga", 0.1667, 0.3333, 0.1106], ["Ga", 0.3333, 0.6667, 0.1106], ["Ga", 0.3333, 0.1667, 0.1106], ["Ga", 0.5, 0.5, 0.1106], ["Ga", 0.6667, 0.8333, 0.1106], ["Ga", 0.5, 0.0, 0.1106], ["Ga", 0.6667, 0.3333, 0.1106], ["Ga", 0.8333, 0.6667, 0.1106], ["Ga", 0.8333, 0.1667, 0.1106], ["N", 0.1667, 0.6667, 0.1242], ["N", 0.3333, 1.0, 0.1242], ["N", 0.1667, 0.1667, 0.1242], ["N", 0.3333, 0.5, 0.1242], ["N", 0.5, 0.8333, 0.1242], ["N", 0.5, 0.3333, 0.1242], ["N", 0.6667, 0.6667, 0.1242], ["N", 0.8333, 1.0, 0.1242], ["N", 0.6667, 0.1667, 0.1242], ["N", 0.8333, 0.5, 0.1242], ["N", 0.0, 0.8333, 0.1242], ["N", 1.0, 0.3333, 0.1242], ["Ga", 0.1667, 0.6667, 0.1659], ["Ga", 0.3333, 1.0, 0.1659], ["Ga", 0.1667, 0.1667, 0.1659], ["Ga", 0.3333, 0.5, 0.1659], ["Ga", 0.5, 0.8333, 0.1659], ["Ga", 0.5, 0.3333, 0.1659], ["Ga", 0.6667, 0.6667, 0.1659], ["Ga", 0.8333, 1.0, 0.1659], ["Ga", 0.6667, 0.1667, 0.1659], ["Ga", 0.8333, 0.5, 0.1659], ["Ga", 0.0, 0.8333, 0.1659], ["Ga", 1.0, 0.3333, 0.1659], ["N", 0.0, 0.5, 0.1795], ["N", 0.1667, 0.8333, 0.1795], ["N", 0.0, 0.0, 0.1795], ["N", 0.1667, 0.3333, 0.1795], ["N", 0.3333, 0.6667, 0.1795], ["N", 0.3333, 0.1667, 0.1795], ["N", 0.5, 0.5, 0.1795], ["N", 0.6667, 0.8333, 0.1795], ["N", 0.5, 0.0, 0.1795], ["N", 0.6667, 0.3333, 0.1795], ["N", 0.8333, 0.6667, 0.1795], ["N", 0.8333, 0.1667, 0.1795], ["Ga", 0.0, 0.5, 0.2212], ["Ga", 0.1667, 0.8333, 0.2212], ["Ga", 0.0, 0.0, 0.2212], ["Ga", 0.1667, 0.3333, 0.2212], ["Ga", 0.3333, 0.6667, 0.2212], ["Ga", 0.3333, 0.1667, 0.2212], ["Ga", 0.5, 0.5, 0.2212], ["Ga", 0.6667, 0.8333, 0.2212], ["Ga", 0.5, 0.0, 0.2212], ["Ga", 0.6667, 0.3333, 0.2212], ["Ga", 0.8333, 0.6667, 0.2212], ["Ga", 0.8333, 0.1667, 0.2212], ["N", 0.1667, 0.6667, 0.2348], ["N", 0.3333, 1.0, 0.2348], ["N", 0.1667, 0.1667, 0.2348], ["N", 0.3333, 0.5, 0.2348], ["N", 0.5, 0.8333, 0.2348], ["N", 0.5, 0.3333, 0.2348], ["N", 0.6667, 0.6667, 0.2348], ["N", 0.8333, 1.0, 0.2348], ["N", 0.6667, 0.1667, 0.2348], ["N", 0.8333, 0.5, 0.2348], ["N", 0.0, 0.8333, 0.2348], ["N", 1.0, 0.3333, 0.2348], ["H", 0.3333, 1.0, 0.2565], ["H", 0.1667, 0.1667, 0.2565], ["H", 0.3333, 0.5, 0.2565], ["H", 0.5, 0.8333, 0.2565], ["H", 0.6667, 0.6667, 0.2565], ["H", 0.6667, 0.1667, 0.2565], ["H", 0.8333, 0.5, 0.2565], ["H", 0.0, 0.8333, 0.2565], ["H", 1.0, 0.3333, 0.2565], ["O", 0.1952, 0.4777, 0.8416], ["O", 0.838, 0.8677, 0.6793], ["Si", 0.3502, 0.865, 0.6574], ["O", 0.784, 0.2426, 0.8141], ["Si", 0.8135, 0.8153, 0.9117], ["Si", 0.5905, 0.2822, 0.9299], ["O", 0.7264, 0.38, 0.9082], ["O", 0.6465, 0.9374, 0.7319], ["O", 0.9612, 0.729, 0.8161], ["O", 0.0337, 0.0018, 0.6391], ["Si", 0.0218, 0.2586, 0.7034], ["Si", 0.364, 0.1376, 0.9116], ["O", 0.7993, 0.1587, 0.6343], ["Si", 0.1234, 0.5152, 0.9371], ["Si", 0.9975, 0.9897, 0.6723], ["O", 0.4591, 0.6892, 0.9185], ["Si", 0.057, 0.6734, 0.8043], ["O", 0.0167, 0.9894, 0.9641], ["O", 0.8618, 0.956, 0.8235], ["Si", 0.4314, 0.6103, 0.9494], ["O", 0.604, 0.1399, 0.723], ["Si", 0.6787, 0.4324, 0.6815], ["Si", 0.4834, 0.3281, 0.6492], ["O", 0.3349, 0.1133, 0.8782], ["Si", 0.7677, 0.1709, 0.7832], ["Si", 0.562, 0.3955, 0.7843], ["O", 0.8824, 0.1223, 0.7802], ["O", 0.6688, 0.8796, 0.6344], ["O", 0.4692, 0.4942, 0.9587], ["Si", 0.6943, 0.348, 0.8723], ["Si", 0.4185, 0.6449, 0.6761], ["O", 0.4567, 0.3039, 0.9213], ["O", 0.5789, 0.5544, 0.7874], ["O", 0.8919, 0.1643, 0.8701], ["O", 0.7556, 0.5989, 0.6838], ["O", 0.8009, 0.6502, 0.963], ["O", 0.387, 0.8319, 0.7567], ["Si", 0.2916, 0.6436, 0.8335], ["Mg", 0.8013, 0.7419, 0.8055], ["O", 0.9997, 0.1106, 0.9165], ["O", 0.3665, 0.5692, 0.7071], ["O", 0.0926, 0.9446, 0.692], ["Si", 0.7567, 0.8793, 0.8507], ["O", 0.6583, 0.3703, 0.6468], ["Si", 0.3481, 0.6406, 0.8924], ["O", 0.4933, 0.113, 0.9226], ["O", 0.5172, 0.0012, 0.6382], ["O", 0.2428, 0.045, 0.7667], ["O", 0.1131, 0.7384, 0.7719], ["O", 0.176, 0.7619, 0.6702], ["O", 0.8329, 0.4347, 0.8524], ["O", 0.606, 0.9902, 0.9649], ["O", 0.7471, 0.8767, 0.9357], ["O", 0.1408, 0.337, 0.7285], ["O", 0.7878, 0.7041, 0.6344], ["Si", 0.7348, 0.7145, 0.6654], ["Si", 0.6814, 0.297, 0.7359], ["Si", 0.5544, 0.8966, 0.7604], ["O", 0.6583, 0.9486, 0.8571], ["O", 0.6596, 0.3238, 0.9604], ["O", 0.5789, 0.7746, 0.7737], ["Si", 0.9495, 0.0339, 0.7935], ["O", 0.1469, 0.3126, 0.8849], ["Mg", 0.8219, 0.5775, 0.9295], ["O", 0.1961, 0.5939, 0.9069], ["O", 0.0271, 0.3529, 0.9289], ["O", 0.181, 0.5926, 0.7379], ["O", 0.1484, 0.2694, 0.9638], ["O", 0.1259, 0.3089, 0.6343], ["O", 0.1142, 0.1457, 0.7982], ["Si", 0.8186, 0.4025, 0.8182], ["O", 0.6882, 0.416, 0.8052], ["O", 0.0886, 0.0762, 0.8643], ["Si", 0.2561, 0.3983, 0.8605], ["O", 0.3784, 0.1802, 0.6354], ["O", 0.863, 0.1354, 0.9586], ["O", 0.6808, 0.7169, 0.8421], ["O", 0.0554, 0.3854, 0.6819], ["Mg", 0.5963, 0.5643, 0.8715], ["O", 0.2022, 0.7073, 0.8205], ["Si", 0.249, 0.1359, 0.853], ["O", 0.407, 0.6407, 0.8128], ["Si", 0.1265, 0.4367, 0.6507], ["O", 0.148, 0.8395, 0.9604], ["O", 0.1872, 0.8369, 0.7249], ["O", 0.0468, 0.5036, 0.6341], ["Si", 0.2251, 0.7485, 0.7474], ["O", 0.6559, 0.1852, 0.8695], ["O", 0.4283, 0.7954, 0.6749], ["Si", 0.718, 0.0062, 0.9413], ["O", 0.0197, 0.5448, 0.9566], ["O", 0.3564, 0.9915, 0.6789], ["O", 0.3488, 0.5186, 0.7617], ["O", 0.7491, 0.3913, 0.7075], ["O", 0.9217, 0.898, 0.7751], ["O", 0.7837, 0.2898, 0.7604], ["Si", 0.1995, 0.8865, 0.691], ["O", 0.6139, 0.0311, 0.7813], ["Si", 0.2584, 0.1352, 0.7935], ["Si", 0.7019, 0.0755, 0.7121], ["O", 0.8353, 0.9007, 0.8817], ["O", 0.2626, 0.556, 0.9568], ["O", 0.2656, 0.0673, 0.8244], ["O", 0.7045, 0.061, 0.9106], ["O", 0.4032, 0.288, 0.7926], ["O", 0.5723, 0.6681, 0.6713], ["O", 0.3601, 0.7275, 0.8639], ["O", 0.966, 0.8298, 0.92], ["O", 0.4737, 0.4531, 0.6343], ["Si", 0.6715, 0.0169, 0.6467], ["O", 0.9646, 0.5034, 0.8024], ["O", 0.7188, 0.6509, 0.9051], ["O", 0.3073, 0.3021, 0.8458], ["O", 0.3875, 0.5233, 0.8786], ["O", 0.0313, 0.1344, 0.6879], ["O", 0.2955, 0.5544, 0.6532], ["Si", 0.0212, 0.1519, 0.8829], ["O", 0.2206, 0.0526, 0.9283], ["O", 0.5819, 0.389, 0.8648], ["O", 0.8662, 0.1889, 0.7172], ["O", 0.6805, 0.0273, 0.6804], ["O", 0.5934, 0.3579, 0.7527], ["O", 0.2951, 0.8051, 0.6242], ["Mg", 0.0758, 0.8953, 0.7534], ["Si", 0.021, 0.2156, 0.9424], ["Si", 0.7245, 0.0903, 0.8764], ["O", 0.506, 0.3527, 0.6839], ["Si", 0.471, 0.6165, 0.7835], ["O", 0.4999, 0.7282, 0.9737], ["Si", 0.0859, 0.9241, 0.9438], ["Si", 0.2575, 0.5002, 0.7328]]}, "definitions": "The barrier for holes is the channel's valence edge less the insulator's, and that for electrons is the insulator's conduction edge less the channel's. By our own rule, the glass's valence edge passes over one filled level for every 20 anions, which in oxides usually puts it 0.2 to 0.7 eV under the highest, and with nitrogen can put it further. Its conduction edge passes over up to as many empty levels that are spread over fewer than ten atoms.", "run_times": ["r²SCAN and HSE06 on the channel's crystal (4 atoms): 11 s on 16 vCPUs (Intel Xeon).", "melt, quench and vibrations of the glass with PET-MAD, 6 runs (116 atoms): 1,085 to 1,237 s each on 4 vCPUs (Intel Xeon).", "r²SCAN relaxation of the glass in the DFT code, 6 runs (116 atoms): 180 to 485 s each on 16 vCPUs (AMD EPYC, Intel Xeon).", "levels of the glass in the DFT code, once with HSE06 and twice with dielectric-dependent PBE0, 6 runs (116 atoms): 208 to 313 s each on 16 vCPUs (AMD EPYC).", "melt and quench of the insulator on the channel with PET-MAD, 10 runs (299 atoms): 1,183 to 1,968 s each on 16 vCPUs (AMD EPYC).", "r²SCAN relaxation of the stack in the DFT code, 10 runs (389 atoms): 320 to 684 s each on 16 vCPUs (AMD EPYC)."]}